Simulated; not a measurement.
{"series": "on bare Al(111): a precursor of Al dissociates at its bond to Me", "what_changes": "the rest of the precursor", "about": "These values are gathered from the members' own records, and the series may have further members that aren't given here. A pair of members is compared in the methods that have both. The methods disagree on it if two put it in opposite orders, each by more than any stated margin, and it's otherwise too close to tell if one is within that margin. Signs are counted likewise. A percentage is null where the mean size is within the margin. Agreement between methods doesn't show that they're right.", "quantities": [{"quantity": "the barrier from the lowest earlier minimum on the surface to the saddle, in eV", "methods_and_checks": ["Plane-wave PAW DFT on slabs in the DFT code, with no zero-point terms. A learned potential proposed the structures, r²SCAN+rVV10 converged them, and any other method is a single point on those. This sort of step missed our check against measurements. Against 10 barriers from the gas to the dissociation of H₂, CH₄ and NH₃ on elemental metals, derived from experiments, r²SCAN+rVV10 was off by 0.34 eV on average (55% of their mean size), and too low in 9. Of 24 differences over 0.3 eV between those cases, r²SCAN+rVV10 had the right sign in 24, and was off by 0.26 eV (35%) on average. Most of the references are for a rigid face, where ours relaxes. That of H₂ on Ru is on the way in from the gas, where ours is a later saddle. No precursor was checked. RPBE has no dispersion term, so can put a state that dispersion binds, as it does a large adsorbed molecule, far too high. The methods' agreement is therefore also counted without it."], "members": [{"member": "AlMe₂(OiPr) monomer", "r²SCAN+rVV10": 0.65, "rev-vdW-DF2": 0.58, "RPBE": 0.64}, {"member": "AlMe₃ monomer", "r²SCAN+rVV10": 0.24, "rev-vdW-DF2": 0.18, "RPBE": 0.19}], "agreement": {"margin": 0.03, "all methods but RPBE": {"on_each_member's_sign": {"agree": 2, "disagree": 0}, "on_each_pair's_order": {"agree": 1, "disagree": 0}}, "all methods": {"on_each_member's_sign": {"agree": 2, "disagree": 0}, "on_each_pair's_order": {"agree": 1, "disagree": 0}}, "rev-vdW-DF2 against r²SCAN+rVV10": {"on_each_member's_sign": {"agree": 2, "disagree": 0}, "on_each_pair's_order": {"agree": 1, "disagree": 0}, "mean_difference": -0.065, "mean_absolute_difference_as_percent_of_the_mean_size": 14.6, "mean_absolute_difference_in_changes_between_members_as_percent_of_their_mean_size": 2.4}, "RPBE against r²SCAN+rVV10": {"on_each_member's_sign": {"agree": 2, "disagree": 0}, "on_each_pair's_order": {"agree": 1, "disagree": 0}, "mean_difference": -0.03, "mean_absolute_difference_as_percent_of_the_mean_size": 6.7, "mean_absolute_difference_in_changes_between_members_as_percent_of_their_mean_size": 9.8}}}, {"quantity": "the largest rise on the whole way from the reactants to the products, any desorption included, in eV", "methods_and_checks": ["Plane-wave PAW DFT on slabs in the DFT code, with no zero-point terms. A learned potential proposed the structures, r²SCAN+rVV10 converged them, and any other method is a single point on those. This sort of step missed our check against measurements. Against 10 barriers from the gas to the dissociation of H₂, CH₄ and NH₃ on elemental metals, derived from experiments, r²SCAN+rVV10 was off by 0.34 eV on average (55% of their mean size), and too low in 9. Of 24 differences over 0.3 eV between those cases, r²SCAN+rVV10 had the right sign in 24, and was off by 0.26 eV (35%) on average. Most of the references are for a rigid face, where ours relaxes. That of H₂ on Ru is on the way in from the gas, where ours is a later saddle. No precursor was checked. RPBE has no dispersion term, so can put a state that dispersion binds, as it does a large adsorbed molecule, far too high. The methods' agreement is therefore also counted without it."], "members": [{"member": "AlMe₂(OiPr) monomer", "r²SCAN+rVV10": 0.65, "rev-vdW-DF2": 0.58, "RPBE": 0.64}, {"member": "AlMe₃ monomer", "r²SCAN+rVV10": 0.24, "rev-vdW-DF2": 0.18, "RPBE": 0.35}], "agreement": {"margin": 0.03, "all methods but RPBE": {"on_each_member's_sign": {"agree": 2, "disagree": 0}, "on_each_pair's_order": {"agree": 1, "disagree": 0}}, "all methods": {"on_each_member's_sign": {"agree": 2, "disagree": 0}, "on_each_pair's_order": {"agree": 1, "disagree": 0}}, "rev-vdW-DF2 against r²SCAN+rVV10": {"on_each_member's_sign": {"agree": 2, "disagree": 0}, "on_each_pair's_order": {"agree": 1, "disagree": 0}, "mean_difference": -0.065, "mean_absolute_difference_as_percent_of_the_mean_size": 14.6, "mean_absolute_difference_in_changes_between_members_as_percent_of_their_mean_size": 2.4}, "RPBE against r²SCAN+rVV10": {"on_each_member's_sign": {"agree": 2, "disagree": 0}, "on_each_pair's_order": {"agree": 1, "disagree": 0}, "mean_difference": 0.05, "mean_absolute_difference_as_percent_of_the_mean_size": 13.5, "mean_absolute_difference_in_changes_between_members_as_percent_of_their_mean_size": 29.3}}}, {"quantity": "the saddle's energy from the gas, in eV", "methods_and_checks": ["Plane-wave PAW DFT on slabs in the DFT code, with no zero-point terms. A learned potential proposed the structures, r²SCAN+rVV10 converged them, and any other method is a single point on those. This sort of step missed our check against measurements. Against 10 barriers from the gas to the dissociation of H₂, CH₄ and NH₃ on elemental metals, derived from experiments, r²SCAN+rVV10 was off by 0.34 eV on average (55% of their mean size), and too low in 9. Of 24 differences over 0.3 eV between those cases, r²SCAN+rVV10 had the right sign in 24, and was off by 0.26 eV (35%) on average. Most of the references are for a rigid face, where ours relaxes. That of H₂ on Ru is on the way in from the gas, where ours is a later saddle. No precursor was checked. RPBE has no dispersion term, so can put a state that dispersion binds, as it does a large adsorbed molecule, far too high. The methods' agreement is therefore also counted without it."], "members": [{"member": "AlMe₂(OiPr) monomer", "r²SCAN+rVV10": -0.96, "rev-vdW-DF2": -0.94, "RPBE": 0.31}, {"member": "AlMe₃ monomer", "r²SCAN+rVV10": -0.44, "rev-vdW-DF2": -0.47, "RPBE": 0.35}], "agreement": {"margin": 0.03, "all methods but RPBE": {"on_each_member's_sign": {"agree": 2, "disagree": 0}, "on_each_pair's_order": {"agree": 1, "disagree": 0}}, "all methods": {"on_each_member's_sign": {"agree": 0, "disagree": 2}, "on_each_pair's_order": {"agree": 1, "disagree": 0}}, "rev-vdW-DF2 against r²SCAN+rVV10": {"on_each_member's_sign": {"agree": 2, "disagree": 0}, "on_each_pair's_order": {"agree": 1, "disagree": 0}, "mean_difference": -0.005, "mean_absolute_difference_as_percent_of_the_mean_size": 3.6, "mean_absolute_difference_in_changes_between_members_as_percent_of_their_mean_size": 9.6}, "RPBE against r²SCAN+rVV10": {"on_each_member's_sign": {"agree": 0, "disagree": 2}, "on_each_pair's_order": {"agree": 1, "disagree": 0}, "mean_difference": 1.03, "mean_absolute_difference_as_percent_of_the_mean_size": 147.1, "mean_absolute_difference_in_changes_between_members_as_percent_of_their_mean_size": 92.3}}}, {"quantity": "the adsorption energy, in eV", "methods_and_checks": ["Plane-wave PAW DFT on slabs in the DFT code, with no zero-point terms. A learned potential proposed the structures, r²SCAN+rVV10 converged them, and any other method is a single point on those. This sort of step missed our check against measurements. Against 10 barriers from the gas to the dissociation of H₂, CH₄ and NH₃ on elemental metals, derived from experiments, r²SCAN+rVV10 was off by 0.34 eV on average (55% of their mean size), and too low in 9. Of 24 differences over 0.3 eV between those cases, r²SCAN+rVV10 had the right sign in 24, and was off by 0.26 eV (35%) on average. Most of the references are for a rigid face, where ours relaxes. That of H₂ on Ru is on the way in from the gas, where ours is a later saddle. No precursor was checked. RPBE has no dispersion term, so can put a state that dispersion binds, as it does a large adsorbed molecule, far too high. The methods' agreement is therefore also counted without it."], "members": [{"member": "AlMe₂(OiPr) monomer", "r²SCAN+rVV10": -1.61, "rev-vdW-DF2": -1.52, "RPBE": -0.33}, {"member": "AlMe₃ monomer", "r²SCAN+rVV10": -0.68, "rev-vdW-DF2": -0.65, "RPBE": 0.17}], "agreement": {"margin": 0.03, "all methods but RPBE": {"on_each_member's_sign": {"agree": 2, "disagree": 0}, "on_each_pair's_order": {"agree": 1, "disagree": 0}}, "all methods": {"on_each_member's_sign": {"agree": 1, "disagree": 1}, "on_each_pair's_order": {"agree": 1, "disagree": 0}}, "rev-vdW-DF2 against r²SCAN+rVV10": {"on_each_member's_sign": {"agree": 2, "disagree": 0}, "on_each_pair's_order": {"agree": 1, "disagree": 0}, "mean_difference": 0.06, "mean_absolute_difference_as_percent_of_the_mean_size": 5.2, "mean_absolute_difference_in_changes_between_members_as_percent_of_their_mean_size": 6.5}, "RPBE against r²SCAN+rVV10": {"on_each_member's_sign": {"agree": 1, "disagree": 1}, "on_each_pair's_order": {"agree": 1, "disagree": 0}, "mean_difference": 1.06, "mean_absolute_difference_as_percent_of_the_mean_size": 93.0, "mean_absolute_difference_in_changes_between_members_as_percent_of_their_mean_size": 46.2}}}, {"quantity": "the reaction energy, in eV", "methods_and_checks": ["Plane-wave PAW DFT on slabs in the DFT code, with no zero-point terms. A learned potential proposed the structures, r²SCAN+rVV10 converged them, and any other method is a single point on those. This sort of step missed our check against measurements. Against 10 barriers from the gas to the dissociation of H₂, CH₄ and NH₃ on elemental metals, derived from experiments, r²SCAN+rVV10 was off by 0.34 eV on average (55% of their mean size), and too low in 9. Of 24 differences over 0.3 eV between those cases, r²SCAN+rVV10 had the right sign in 24, and was off by 0.26 eV (35%) on average. Most of the references are for a rigid face, where ours relaxes. That of H₂ on Ru is on the way in from the gas, where ours is a later saddle. No precursor was checked. RPBE has no dispersion term, so can put a state that dispersion binds, as it does a large adsorbed molecule, far too high. The methods' agreement is therefore also counted without it."], "members": [{"member": "AlMe₂(OiPr) monomer", "r²SCAN+rVV10": -1.25, "rev-vdW-DF2": -1.26, "RPBE": -0.08}, {"member": "AlMe₃ monomer", "r²SCAN+rVV10": -0.49, "rev-vdW-DF2": -0.53, "RPBE": 0.28}], "agreement": {"margin": 0.03, "all methods but RPBE": {"on_each_member's_sign": {"agree": 2, "disagree": 0}, "on_each_pair's_order": {"agree": 1, "disagree": 0}}, "all methods": {"on_each_member's_sign": {"agree": 1, "disagree": 1}, "on_each_pair's_order": {"agree": 1, "disagree": 0}}, "rev-vdW-DF2 against r²SCAN+rVV10": {"on_each_member's_sign": {"agree": 2, "disagree": 0}, "on_each_pair's_order": {"agree": 1, "disagree": 0}, "mean_difference": -0.025, "mean_absolute_difference_as_percent_of_the_mean_size": 2.9, "mean_absolute_difference_in_changes_between_members_as_percent_of_their_mean_size": 3.9}, "RPBE against r²SCAN+rVV10": {"on_each_member's_sign": {"agree": 1, "disagree": 1}, "on_each_pair's_order": {"agree": 1, "disagree": 0}, "mean_difference": 0.97, "mean_absolute_difference_as_percent_of_the_mean_size": 111.5, "mean_absolute_difference_in_changes_between_members_as_percent_of_their_mean_size": 52.6}}}]}